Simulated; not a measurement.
{"formula": "PdV2O6", "space_group": "C2/c", "property": "band gap under pressure", "method": {"name": "r²SCAN, from cells of slightly less and more volume with the shape and atoms relaxed, at 0 K", "program": "dft", "known_error": "In our tests of r²SCAN on nine mostly stiff crystals without moments, the gap's dE/d ln V was on average 1.0 eV from the measured one and its dE/dP 7 meV per GPa, though a soft crystal's error per GPa can be many times that."}, "caution": "The crystal's structure or ground state is in some doubt; see the notes after the results.", "values": {"gap_slope_with_pressure_meV_per_GPa": -61.3, "gap_slope_with_log_volume_eV": 3.09, "least_direct_gap_slope_with_log_volume_eV": 3.09, "hydrostatic_bulk_modulus_GPa": 50.5}, "structure": {"cell": {"a": 10.116, "b": 8.434, "c": 5.916, "beta": 96.75}, "sites": [["Pd", "4e", 0, 0.0607, 0.25], ["V", "8f", 0.1991, 0.4038, 0.2287], ["O", "8f", 0.1351, 0.1081, 0.7385], ["O", "8f", 0.1426, 0.2191, 0.2374], ["O", "8f", 0.1453, 0.4905, 0.9598]], "relaxed_in": "r²SCAN", "starting_structure": "a calculated one from the Alexandria database"}, "ground_state": {"method": "r²SCAN", "program": "dft", "energy_above_hull_meV_per_atom": 19, "band_gap_eV": 0.8, "magnetic_order": "none"}, "notes_on_the_results": {"notes": ["With 2% less and more volume (steps of 0.02 in ln V), and the shape and atoms relaxed, the pressure changes by +1.04 and −0.98 GPa, which is a bulk modulus of 50.5 GPa. Each 1% of volume changes a by 0.24%, b by 0.31% and c by 0.24%, and the angles too.", "The r²SCAN gap changes by −63 meV when squeezed and by +61 meV when stretched, so dE/d ln V is 3.09 eV and dE/dP is −61.3 meV per GPa.", "The gap stays direct, so the least direct gap has nearly the same slope.", "The remaining notes are on the crystal's structure and ground state.", "Learned potentials relaxed some other structures of this formula and put them higher, and DFT didn't calculate them, so one may still be lower.", "In our tests on compounds of Rh, Ir, Pd, Pt or Au with oxygen or a halogen, so narrow a gap in r²SCAN was typically 45 to 65% narrower than HSE06's, which may itself be too wide."]}, "run_times": {"this_property": ["r²SCAN relaxation in a fixed cell, 9 runs (18 atoms, 180 k-points): from 11 s (1 step) to 29 s (5 steps) on 16 vCPUs (AMD EPYC), summing to 3.3 min.", "r²SCAN single point with band energies, 3 runs (18 atoms, bands at 44 k-points): from 8 s to 10 s (both of those: 90 k-points) on 16 vCPUs (AMD EPYC), summing to 27 s.", "Together these used 59 vCPU-minutes."]}}